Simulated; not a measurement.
{"material": "3 layers of MoSe₂, stacked as AbA CaC AbA, in a vertical field", "series": ["3 layers of MoSe₂, stacked as AbA CaC AbA: the vertical field changes"], "method": "Plane-wave PAW DFT in VASP, for free-standing layers, in r²SCAN+rVV10, rev-vdW-DF2 and LDA at 380 eV and 12×12 k-points. Each method's structures were relaxed with no field or carriers, and their atoms are held, so only the electrons respond. A uniform field is applied across the layers, with a dipole correction. The stated field is the one in the vacuum, which is D/ε₀, and is positive upward. HSE06 gives single points on the r²SCAN+rVV10 structures, at 350 eV and 9×9 k-points. Levels are generalised Kohn–Sham ones, on the mesh and the lines of symmetry, or for HSE06 on its mesh and at the main method's edges and valleys. There is no spin or spin–orbit coupling. Each layer's type of structure is assumed, and it may never have been made in that form. The FFT grids are set by hand, so that compared runs share them, and VASP warns wherever one is under its accurate size.", "definitions": "A stacking's letters are its planes' sites from the bottom, with capitals for the anions and a space between layers. The potential's step is the electrostatic potential in the vacuum above less that below, and so is positive where the dipole points up. Here the applied field's own drop is taken out, so the step has the layers' own dipole and the induced one. The screened thickness is the step's slope against the field, which for a uniform slab is its thickness times 1 − 1/ε. A gap is null where it wasn't calculated, or where the vacuum's own levels come near the conduction edge. Each list runs over the stated points.", "known_errors": ["The response to a field wasn't checked against measurements. With no field, r²SCAN+rVV10's steps are 10% off measured ones in bilayers and 20% in thicker stacks, for BN and dichalcogenides. It puts MoS₂'s above those of WS₂, MoSe₂ and WSe₂, where the one study of all four puts it lowest.", "With the atoms held, the lattice's own response is missing.", "Band edges and gaps weren't checked against measurements. These methods' gaps, HSE06's included, are usually under a free layer's quasiparticle gap."], "fields_V_per_nm": [-2, -1, -0.4, 0, 0.4, 1, 2], "stack": {"potential's_step_mV": {"r²SCAN+rVV10": [-3347.3, -1673.5, -669.4, 0.0, 669.4, 1673.5, 3348.9], "rev-vdW-DF2": [-3419.8, -1709.6, -683.9, 0.0, 683.9, 1709.6, 3419.9], "LDA": [-3385.8, -1692.7, -677.1, 0.0, 677.1, 1692.7, 3385.5], "HSE06": [-3318.5, null, null, 0.0, null, null, 3318.3]}, "screened_thickness_A": {"r²SCAN+rVV10": 16.74, "rev-vdW-DF2": 17.1, "LDA": 16.93, "HSE06": 16.59}, "gap_eV": {"r²SCAN+rVV10": [1.056, 1.178, 1.201, 1.205, 1.201, 1.178, 1.057], "rev-vdW-DF2": [0.947, 0.999, 1.015, 1.018, 1.015, 0.999, 0.947], "LDA": [0.889, 0.925, 0.936, 0.938, 0.936, 0.925, 0.889], "HSE06": [1.433, null, null, 1.627, null, null, 1.433]}}, "r²SCAN+rVV10_structure_of_the_stack": {"cell_A": [[2.8598, -1.6511, 0.0], [2.8598, 1.6511, 0.0], [0.0, 0.0, 31.0]], "fractional_positions": {"Se": "0.0000 0.0000 0.2345; 0.0000 0.0000 0.3416; 0.6667 0.6667 0.4464; 0.6667 0.6667 0.5536; 0.0000 0.0000 0.6584; 0.0000 0.0000 0.7655", "Mo": "0.3333 0.3333 0.2881; 0.0000 0.0000 0.5000; 0.3333 0.3333 0.7119"}}, "run_times": ["r²SCAN+rVV10 relaxation in VASP, 2 runs (3 atoms): 43 to 107 s each on 8 vCPUs (AMD EPYC).", "r²SCAN+rVV10 relaxation in VASP (9 atoms): 259 s on 16 vCPUs (AMD EPYC).", "r²SCAN+rVV10 single point and bands in a field in VASP, 6 runs (9 atoms): 216 to 1,665 s each on 16 vCPUs (AMD EPYC, Intel Xeon).", "r²SCAN+rVV10 single point and bands in VASP (9 atoms): 232 s on 16 vCPUs (AMD EPYC).", "rev-vdW-DF2 relaxation in VASP, 2 runs (3 to 9 atoms): 89 to 284 s each on 8 vCPUs (AMD EPYC).", "rev-vdW-DF2 single point and bands in a field in VASP, 6 runs (9 atoms): 89 to 462 s each on 16 vCPUs (AMD EPYC).", "rev-vdW-DF2 single point and bands in VASP (9 atoms): 94 s on 16 vCPUs (AMD EPYC).", "LDA relaxation in VASP, 2 runs (3 to 9 atoms): 33 to 243 s each on 8 vCPUs (AMD EPYC).", "LDA single point and bands in a field in VASP, 6 runs (9 atoms): 66 to 176 s each on 16 vCPUs (AMD EPYC, Intel Xeon).", "LDA single point and bands in VASP (9 atoms): 70 s on 16 vCPUs (Intel Xeon).", "HSE06-D3(BJ) single point in VASP, 3 runs (9 atoms): 731 to 1,536 s each on 32 vCPUs (AMD EPYC, Intel Xeon)."]}